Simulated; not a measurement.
{"formula": "LaNiSb", "space_group": "I4_1md", "property": "orbital make-up of the electronic states", "method": {"name": "r²SCAN, with Löwdin's projections of the states", "program": "our DFT code", "known_error": "In our tests on 61 crystals, our DFT code and VASP agreed within 0.05 eV on a centre and 1 point on a share nine times in ten, but another choice of orbitals often changes a share by 10 to 60% of itself, and typically moves a centre by 0.1 eV, or by 0.3 for an early metal's d and 0.7 for a metal's p."}, "notes": ["Our DFT code projects the states on free atoms' orbitals, made orthogonal by Löwdin's method, and our own script averages over energy, so counts and shares are approximate.", "A shell's centre is the mean energy of the middle 80% of its filled states, over all its element's atoms, and its marks are the means around their 10% and 90% points. Its count includes its share of the bonds, so a formally empty shell has one too.", "Energies are from the Fermi level, and states are counted down to −12 eV, or −17 for La 5d, Sb 5s and Sb 5p. A shell may have gaps between its marks, so its centre is a mean and needn't be a level. Weight in a distant band can pull a mark far out, and the centre too.", "Densities of states are of both spins, and are converged to about 5%, except beside narrow peaks and in dips. Those at the Fermi level are averaged over about 0.1 eV, so beside a steep edge they take in its tail.", "The rest of the states lies in shells that aren't named, such as most elements' outer s, or in no orbital, as between the atoms. Most metals' empty p shells aren't projected on, so their neighbours' counts and shares take in part of that weight.", "The d shell of La is wide enough to take in part of the neighbours' states, so its weight in the filled states and at the Fermi level can be too high.", "The f shell of La is empty in the free atom, so its count is mixed in from other states, and its weight in the filled states and at the Fermi level depends much on the projection.", "These states are calculated without spin–orbit coupling, which would split Sb 5p."], "caution": "The crystal's structure or ground state is in some doubt; see the notes after the results.", "structure": {"cell": {"a": 4.339, "c": 15.223}, "sites": [["La", "4a", 0, 0, 0], ["Ni", "4a", 0, 0, 0.4164], ["Sb", "4a", 0, 0, 0.5832]], "relaxed_in": "r²SCAN", "starting_structure": "a calculated one from the Alexandria database"}, "values": {"filled_shells": {"La 5d": {"electrons_per_atom": 2.1, "centre_eV": -2.37, "lower_mark_eV": null, "upper_mark_eV": -0.4}, "La 4f": {"electrons_per_atom": 0.2, "centre_eV": -1.58, "lower_mark_eV": -4.2, "upper_mark_eV": -0.3}, "Ni 3d": {"electrons_per_atom": 9.0, "centre_eV": -1.54, "lower_mark_eV": -2.8, "upper_mark_eV": -0.8}, "Sb 5s": {"electrons_per_atom": 1.5, "centre_eV": -9.71, "lower_mark_eV": -10.1, "upper_mark_eV": -8.0}, "Sb 5p": {"electrons_per_atom": 3.7, "centre_eV": -3.03, "lower_mark_eV": -4.7, "upper_mark_eV": -0.8}}, "states_at_the_fermi_level_per_eV_per_atom": 0.55, "mean_states_per_eV_per_atom_in_ranges_from_the_fermi_level": {"−1.5 to 0 eV": 1.34, "−0.3 to 0 eV": 0.55, "0 to 0.3 eV": 0.58, "0 to 1.5 eV": 0.49}, "shares_at_the_fermi_level_percent": {"La 5d": 45, "Ni 3d": 23, "Sb 5p": 13, "La 4f": 4, "the rest": 15}, "states_at_the_fermi_level_per_eV_per_atom_of_its_element": {"La 5d": 0.74, "La 4f": 0.061, "Ni 3d": 0.39, "Sb 5s": 0.007, "Sb 5p": 0.21}}, "ground_state": {"method": "r²SCAN", "program": "our DFT code", "energy_above_hull_meV_per_atom": 70, "magnetic_order": "none"}, "notes_on_the_results": {"notes": ["Part of La 5d lies far down, among the s bands, which pull its lower mark down to −7.1 eV, so that isn't given as a value.", "Within 1.5 eV of the Fermi level the density of states, per eV and atom and averaged over about 0.1 eV, is highest (4.13) at the lower end of that range. Within 1.5 eV of the Fermi level it is lowest (0.11) at +1.30 eV.", "The remaining notes are on the crystal's structure and ground state.", "Another structure of this formula, one from the Materials Project in space group P6_3/mmc, lies 15 meV per atom below the crystal."]}, "run_times": {"this_property": ["Our DFT code, r²SCAN single point with density of states (6 atoms, 9×9×9 k-mesh, 16×16×16 k-mesh for the density of states): 40 s on 16 vCPUs (Intel Xeon)."]}}